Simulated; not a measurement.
{"material": "amorphous SiO₂/largely crystalline HfO₂ with an oxide layer of 75% V and 25% Ge", "family": "dipole layers between amorphous silica and largely crystalline hafnia", "design": {"dopant": "Ge", "codopant": "V", "share": 75}, "added_cations_1e14_per_cm2": {"Ge": 1.81, "V": 5.44}, "method": "Learned potentials made this structure. NEP89 quenched the two films, and PET-MAD relaxed them, and then, with every mass set to 25 u, melted the middle of the stack at 5000 K, held it at 3200 K for 4.5 ps, cooled it to 1400 K in 9 ps and then to 100 K, and relaxed it. r²SCAN at 500 eV (PAW, Γ point, dipole correction) then relaxed it for up to 12 steps, towards 0.12 eV/Å. Atoms tagged 0 stayed where the potentials put them, and those tagged 2 moved as one body. The undoped stacks' and crystalline oxides' values were calculated beforehand in the DFT code, with the same PAW files. A threshold shift is the vacuum step of a blank, which is the same stack with a layer of HfO₂, less this stack's.", "check_against_measurements": "This method missed its check: for six elements, differences between mean shifts were 0.32 V off, where 0.25 was allowed and predicting no change gives 0.44. That supports a large change's direction, and not its size. The other quantities are unchecked. No measured shift was compared for Ge. No measured shift was compared for V.", "limits": "There is no silicon channel, gate metal or fixed charge, and the layer was put at the interface by hand. The potentials have no explicit long-range electrostatics. PET-MAD's energies favour large dipoles more than r²SCAN's do, so it probably exaggerates differences between layers. The slab's free faces can set its gap. The melt's height is fixed by an assumed volume for each oxide, which the added thickness mostly repeats.", "note": "This is one small glass. Its step scatters from glass to glass by 0.6 to 1.2 V, depending on the layer, so only the mean of many is a prediction. A state's shares are as the DFT code divides it among the atoms, and another division would give other shares.", "zero_of_the_shifts": "The blank only adds HfO₂ to HfO₂, which should shift nothing, yet its vacuum step lies 0.26 ± 0.05 V from that of the stack with no layer, for an unknown cause. So the zero of these shifts is unsure by about that much, and those from the blank were mostly more negative than the measured ones.", "threshold_shift_of_all_cells_V": {"mean": -0.283, "standard_error": 0.065, "cells": 126, "mean_from_the_stack_with_no_layer": -0.012}, "r2SCAN": {"vacuum_step_hafnia_less_silica_eV": -1.439, "slab_gap_eV": 2.508, "highest_filled_state_shares": {"Si": 0.0, "O": 0.93, "Hf": 0.03, "Ge": 0.0, "V": 0.04}, "lowest_empty_state_shares": {"Si": 0.0, "O": 0.28, "Hf": 0.04, "Ge": 0.0, "V": 0.68}, "threshold_shift_V": -0.427, "largest_force_left_eV_per_angstrom": 0.107, "dopants": {"Ge": {"effective_coordination_number": 4.32, "oxygen_bond_angstrom": 1.791, "share_of_its_oxygens_on_Si": 0.22, "share_of_its_oxygens_on_Hf": 0.44}, "V": {"effective_coordination_number": 3.89, "oxygen_bond_angstrom": 1.721, "share_of_its_oxygens_on_Si": 0.16, "share_of_its_oxygens_on_Hf": 0.64}}, "Si_O_Si_bridges": 44, "oxygens_on_one_Si": 8, "O_O_bonds": 0}, "structure_from_the_learned_potentials": {"cell_angstrom": [10.5, 10.5, 30.0], "elements": "Si O O O O Si O Si O O O O O O O O Si O O O O Si Si O Si Si Si Si O O O O O O O O O Si O O O Si Si O O O Si O Si Si Si Si O O Si O O O O O O O Si Si O O Si Si O Si O O O O O O O Hf O O O O O O Hf Hf Hf Hf Hf Hf Hf O O Hf Hf Hf Hf Hf Hf Hf Hf Hf Hf O O O O O Hf O O O Hf O O Hf O O O O O O O O O O O O O Hf O O Hf O O O O O Hf O O O O O Ge O O Ge O O V O V O O O V O O O V V O O O O V O O O O", "tags": "000001100110010111111111100010001000000110111110011101001001010011111110221112121112121112222121111112212212211121221112221222122211222211122112111111111111111111111111111", "positions_angstrom": [[9.438, 1.567, 7.485], [3.667, 6.087, 7.645], [10.252, 8.343, 5.865], [7.912, 2.169, 7.638], [0.241, 3.894, 8.766], [0.294, 8.242, 12.253], [6.757, 4.29, 16.084], [0.986, 3.529, 7.393], [6.335, 0.138, 7.4], [7.095, 5.138, 10.995], [5.844, 9.924, 11.114], [3.45, 8.221, 9.168], [4.907, 9.695, 5.508], [2.462, 1.494, 11.934], [9.073, 8.654, 8.364], [4.106, 4.024, 15.764], [1.808, 5.607, 11.867], [6.65, 1.686, 11.972], [1.467, 5.72, 10.26], [7.212, 9.124, 13.343], [1.354, 9.494, 12.272], [6.463, 6.612, 10.727], [7.414, 2.248, 13.276], [0.994, 6.822, 12.576], [0.003, 5.176, 9.754], [6.342, 1.71, 7.755], [2.511, 9.424, 8.578], [1.383, 8.343, 6.068], [9.686, 8.422, 13.402], [2.467, 2.821, 7.516], [5.47, 8.047, 7.448], [5.261, 2.635, 6.939], [8.071, 3.688, 12.906], [9.355, 0.16, 6.705], [1.267, 4.969, 6.719], [10.402, 2.577, 6.629], [9.43, 6.233, 9.105], [3.481, 10.419, 5.92], [10.253, 1.352, 8.879], [1.968, 10.304, 9.837], [5.391, 6.419, 9.54], [2.72, 5.62, 6.398], [1.494, 0.322, 11.318], [8.618, 2.835, 10.475], [5.985, 1.619, 9.38], [5.74, 7.411, 11.95], [2.294, 2.807, 12.938], [7.583, 8.795, 6.12], [6.082, 9.27, 6.584], [6.621, 0.781, 10.636], [5.882, 8.956, 12.431], [9.087, 7.718, 9.648], [2.229, 6.995, 5.634], [0.016, 1.018, 11.344], [9.071, 9.065, 6.776], [2.196, 9.582, 5.35], [5.741, 7.036, 16.573], [1.453, 8.596, 7.674], [3.56, 4.339, 5.732], [7.624, 7.652, 10.3], [3.37, 10.364, 7.56], [10.146, 8.231, 10.758], [4.518, 7.212, 8.457], [3.714, 2.834, 6.419], [8.581, 1.317, 13.882], [9.737, 4.93, 11.179], [8.294, 8.248, 14.19], [8.338, 4.164, 11.392], [4.647, 9.374, 13.435], [9.394, 1.415, 10.268], [8.159, 0.353, 10.252], [3.457, 1.497, 5.489], [0.234, 9.744, 22.624], [3.738, 1.97, 22.832], [8.3, 6.151, 16.932], [2.93, 9.496, 15.672], [0.276, 1.959, 19.156], [7.237, 0.498, 24.213], [5.536, 3.442, 21.036], [7.233, 9.743, 22.626], [2.069, 3.284, 20.964], [4.145, 0.909, 19.536], [8.657, 6.0, 20.728], [5.485, 6.904, 24.644], [6.866, 5.162, 20.69], [3.736, 0.496, 24.211], [2.39, 2.007, 19.371], [7.304, 9.595, 20.504], [9.349, 8.028, 17.341], [1.985, 8.335, 23.108], [8.986, 3.088, 23.128], [8.984, 4.462, 24.597], [1.987, 1.648, 24.648], [8.425, 4.128, 17.517], [5.486, 8.334, 23.108], [0.194, 9.605, 20.344], [2.432, 7.607, 16.47], [5.775, 2.368, 19.238], [1.951, 1.03, 15.733], [3.689, 4.695, 20.582], [3.629, 9.612, 20.259], [7.235, 5.754, 24.223], [3.735, 5.755, 24.222], [5.464, 8.846, 20.952], [8.985, 6.903, 24.643], [5.484, 9.709, 24.575], [6.849, 4.277, 18.924], [1.983, 4.462, 24.597], [5.487, 3.086, 23.129], [8.117, 2.259, 18.592], [9.949, 9.482, 18.532], [9.02, 8.574, 21.031], [0.235, 5.754, 24.221], [5.783, 9.721, 16.135], [3.734, 4.494, 22.643], [0.236, 0.498, 24.211], [1.942, 5.82, 20.562], [9.153, 0.518, 20.659], [1.883, 0.319, 20.434], [0.234, 4.496, 22.642], [5.485, 4.462, 24.597], [7.236, 4.496, 22.642], [4.062, 1.272, 15.171], [0.236, 1.972, 22.833], [8.988, 9.707, 24.576], [1.984, 6.904, 24.642], [6.625, 0.842, 20.124], [3.736, 7.218, 22.826], [0.234, 7.217, 22.825], [8.986, 8.333, 23.108], [7.334, 8.637, 18.477], [9.106, 3.345, 20.984], [1.987, 3.086, 23.128], [8.986, 1.646, 24.65], [7.235, 7.217, 22.825], [7.238, 1.972, 22.834], [0.552, 7.626, 16.408], [2.245, 8.748, 18.625], [10.343, 5.108, 20.513], [5.488, 1.647, 24.65], [1.987, 9.709, 24.577], [1.978, 8.349, 20.956], [4.664, 8.748, 18.418], [3.731, 9.743, 22.623], [6.894, 5.984, 15.62], [0.093, 0.359, 15.806], [9.348, 2.983, 16.15], [4.497, 10.091, 15.008], [9.968, 4.469, 18.706], [0.142, 7.032, 19.195], [3.88, 5.226, 14.015], [7.989, 0.738, 16.487], [9.144, 1.338, 15.6], [7.781, 6.691, 14.269], [5.449, 5.67, 14.225], [6.249, 2.421, 14.367], [9.275, 2.014, 19.811], [5.613, 2.174, 17.222], [1.564, 2.282, 14.273], [2.934, 6.295, 15.058], [5.287, 2.882, 15.739], [1.818, 7.159, 19.342], [2.646, 6.33, 18.068], [2.211, 1.852, 17.405], [3.333, 5.868, 12.422], [1.465, 4.056, 12.276], [5.947, 8.544, 17.422], [3.895, 3.454, 19.061], [3.708, 3.526, 13.344], [5.15, 6.068, 20.528], [8.44, 8.698, 15.736]]}, "structure_after_r2SCAN": {"cell_angstrom": [10.5, 10.5, 30.0], "elements": "Si O O O O Si O Si O O O O O O O O Si O O O O Si Si O Si Si Si Si O O O O O O O O O Si O O O Si Si O O O Si O Si Si Si Si O O Si O O O O O O O Si Si O O Si Si O Si O O O O O O O Hf O O O O O O Hf Hf Hf Hf Hf Hf Hf O O Hf Hf Hf Hf Hf Hf Hf Hf Hf Hf O O O O O Hf O O O Hf O O Hf O O O O O O O O O O O O O Hf O O Hf O O O O O Hf O O O O O Ge O O Ge O O V O V O O O V O O O V V O O O O V O O O O", "tags": "000001100110010111111111100010001000000110111110011101001001010011111110221112121112121112222121111112212212211121221112221222122211222211122112111111111111111111111111111", "positions_angstrom": [[9.438, 1.567, 7.485], [3.667, 6.087, 7.645], [10.252, 8.343, 5.865], [7.912, 2.169, 7.638], [0.241, 3.894, 8.766], [0.301, 8.187, 12.241], [6.707, 4.008, 15.923], [0.986, 3.529, 7.393], [6.335, 0.138, 7.4], [7.086, 5.072, 10.945], [5.852, 9.826, 11.032], [3.45, 8.221, 9.168], [4.907, 9.695, 5.508], [2.419, 1.444, 11.882], [9.073, 8.654, 8.364], [4.079, 3.868, 15.676], [1.81, 5.547, 11.857], [6.581, 1.63, 11.875], [1.456, 5.68, 10.26], [7.163, 8.959, 13.294], [1.348, 9.449, 12.293], [6.47, 6.548, 10.687], [7.371, 2.133, 13.176], [1.023, 6.778, 12.562], [-0.016, 5.164, 9.758], [6.342, 1.71, 7.755], [2.511, 9.424, 8.578], [1.383, 8.343, 6.068], [9.651, 8.322, 13.349], [2.467, 2.821, 7.516], [5.47, 8.047, 7.448], [5.261, 2.635, 6.939], [7.984, 3.615, 12.888], [9.355, 0.16, 6.705], [1.267, 4.969, 6.719], [10.402, 2.577, 6.629], [9.43, 6.233, 9.105], [3.481, 10.419, 5.92], [10.253, 1.352, 8.879], [1.935, 10.268, 9.831], [5.417, 6.384, 9.485], [2.72, 5.62, 6.398], [1.454, 0.26, 11.31], [8.62, 2.778, 10.489], [5.945, 1.596, 9.356], [5.693, 7.307, 11.893], [2.243, 2.727, 12.904], [7.583, 8.795, 6.12], [6.082, 9.27, 6.584], [6.588, 0.705, 10.563], [5.851, 8.853, 12.347], [9.088, 7.713, 9.646], [2.229, 6.995, 5.634], [-0.035, 0.917, 11.339], [9.071, 9.065, 6.776], [2.196, 9.582, 5.35], [5.799, 6.752, 16.381], [1.453, 8.596, 7.674], [3.56, 4.339, 5.732], [7.637, 7.61, 10.323], [3.37, 10.364, 7.56], [10.171, 8.208, 10.739], [4.518, 7.212, 8.457], [3.714, 2.834, 6.419], [8.575, 1.182, 13.661], [9.711, 4.892, 11.179], [8.253, 8.05, 14.093], [8.318, 4.109, 11.387], [4.59, 9.288, 13.296], [9.374, 1.357, 10.254], [8.132, 0.307, 10.18], [3.457, 1.497, 5.489], [-0.008, 9.294, 22.471], [3.497, 1.52, 22.679], [8.296, 5.79, 16.772], [2.876, 9.294, 15.574], [0.056, 1.51, 19.047], [6.996, 0.048, 24.06], [5.309, 3.006, 20.878], [6.991, 9.293, 22.473], [1.831, 2.867, 20.813], [3.929, 0.485, 19.324], [8.456, 5.566, 20.602], [5.243, 6.454, 24.491], [6.667, 4.719, 20.536], [3.495, 0.046, 24.058], [2.164, 1.587, 19.225], [7.086, 9.191, 20.349], [9.309, 7.67, 17.219], [1.744, 7.885, 22.956], [8.744, 2.638, 22.975], [8.742, 4.012, 24.445], [1.745, 1.198, 24.495], [8.304, 3.749, 17.38], [5.244, 7.884, 22.955], [-0.016, 9.207, 20.243], [2.394, 7.418, 16.443], [5.539, 1.96, 19.073], [1.864, 0.794, 15.55], [3.481, 4.263, 20.44], [3.428, 9.198, 20.077], [6.993, 5.304, 24.07], [3.493, 5.305, 24.069], [5.242, 8.425, 20.775], [8.743, 6.453, 24.491], [5.242, 9.259, 24.422], [6.677, 3.855, 18.772], [1.742, 4.012, 24.444], [5.245, 2.636, 22.976], [7.951, 1.846, 18.384], [9.886, 9.133, 18.392], [8.793, 8.149, 20.87], [-0.007, 5.304, 24.068], [5.731, 9.48, 15.963], [3.492, 4.044, 22.49], [-0.005, 0.048, 24.059], [1.735, 5.407, 20.423], [8.904, 0.094, 20.521], [1.695, -0.107, 20.301], [-0.007, 4.046, 22.489], [5.243, 4.012, 24.444], [6.994, 4.046, 22.489], [3.964, 1.092, 15.022], [-0.006, 1.523, 22.68], [8.747, 9.257, 24.424], [1.742, 6.454, 24.489], [6.421, 0.442, 19.929], [3.494, 6.768, 22.674], [-0.007, 6.767, 22.672], [8.744, 7.883, 22.956], [7.26, 8.324, 18.336], [8.856, 2.913, 20.828], [1.746, 2.636, 22.975], [8.745, 1.196, 24.497], [6.993, 6.767, 22.673], [6.996, 1.522, 22.681], [0.526, 7.39, 16.265], [2.198, 8.318, 18.495], [10.138, 4.674, 20.398], [5.247, 1.197, 24.498], [1.745, 9.259, 24.424], [1.743, 7.921, 20.789], [4.591, 8.392, 18.153], [3.489, 9.293, 22.471], [6.938, 5.696, 15.431], [0.033, 0.057, 15.531], [9.296, 2.68, 16.025], [4.427, 9.915, 14.896], [9.83, 4.048, 18.593], [-0.045, 6.631, 19.005], [3.912, 5.079, 13.948], [7.941, 0.417, 16.221], [9.107, 1.067, 15.382], [7.819, 6.464, 14.093], [5.515, 5.425, 14.073], [6.22, 2.141, 14.29], [9.035, 1.582, 19.652], [5.488, 1.88, 17.049], [1.491, 2.185, 14.216], [3.04, 6.158, 15.013], [5.199, 2.66, 15.6], [1.625, 6.715, 19.206], [2.445, 5.939, 17.919], [1.998, 1.519, 17.265], [3.347, 5.749, 12.375], [1.44, 4.008, 12.277], [5.927, 8.26, 17.211], [3.672, 3.036, 18.915], [3.686, 3.386, 13.287], [4.944, 5.623, 20.39], [8.352, 8.393, 15.668]]}, "run_times": ["melt and quench of 2 cells with the learned potential PET-MAD, 64 runs (171 atoms): 2,425 to 5,981 s each on 4 vCPUs (AMD EPYC, Intel Xeon).", "r²SCAN relaxation, 128 runs (171 atoms): 120 to 1,253 s each on 16 vCPUs (AMD EPYC, Intel Xeon).", "HSE06 single point, 4 runs (171 atoms): 640 to 1,909 s each on 16 vCPUs (AMD EPYC, Intel Xeon)."]}